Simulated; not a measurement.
{"material": "amorphous Sc₃₇Al₃₆Hf₂₇ oxide", "family": "amorphous high-κ oxides", "design": {"base": "Hf", "second": "Sc", "second_percent": 37, "third": "Al", "third_percent": 36, "fourth": null, "fourth_percent": 0, "nitrogen": 0}, "nominal_atomic_percent": {"Al": 13.66, "Hf": 10.25, "O": 62.05, "Sc": 14.04}, "method": "The learned potential PET-MAD-S 1.6 cooled 6 melts of about 101 atoms (starting temperature 3700 to 4500 K) at 82 to 99 K/ps, with its pressure corrected to DFT's, to 45% of their starting temperature, and then to 300 K in a few ps. r²SCAN+rVV10 then relaxed each glass's atoms and volume at 0 K. Springs kept the hot anions from pairing. So fast a quench leaves more disorder than a real glass has, and the composition may really crystallise or unmix. VASP then calculated the cells in r²SCAN+rVV10 at one k-point, without spin. A cell counts as relaxed if no force is over 0.15 eV/Å. A learned potential proposes how the ions follow a strain or a field, and directions in which it slides are pinned. That can leave one cell's modulus a fifth too high. The moduli are Voigt's averages, an upper bound. Neighbours are counted within 1.32 times the cation's usual distance to its three nearest anions, and their means are over the cations. The mean bond length averages each kind of bond's median. The formation energy is from the elements' crystals and molecules, whose runs had their own cutoff and k-meshes, with no correction. The electrons' responses are plain r²SCAN's. The spectrum is of independent electrons on a finer mesh, with the empty bands raised by HSE06's shift. Tauc's line is fitted where α is 30,000 to 200,000 per cm, and no gap is given where it ends well below the cells' lowest transitions. The index is at 633 nm, from ε∞ in a finite field, with that spectrum's dispersion.", "check_against_measurements": {"summary": "Against measurements on dense films and bulk glasses of oxides and oxynitrides, this method's mean error, and its root-mean-square error in a change, were: density 1% low and 5% (45 cases); Young's modulus 18% low and 21% (29 cases); index 1% high and 3% (34 cases); dielectric constant κ 3% low and 37% (76 cases); Tauc gap 13% low and 23% (31 cases, and 1 with no value). Over amorphous materials of all sorts, they were 1% high and 2% for 50 bond lengths, and 1% high and 13% for 53 coordination numbers. No formation energy or thermal conductivity was compared.", "properties": {"density": {"bar": "met", "least_change_taken_as_resolved": "12%"}, "Young's modulus": {"bar": "missed, with an error in a change of 21% (23% among films), against a bar of 11% and 64% for predicting no change", "least_change_taken_as_resolved": "26%"}, "refractive index": {"bar": "missed, with an error in a change of 4.1% among films, against a bar of 3.5% and 19% for predicting no change", "least_change_taken_as_resolved": "7%"}, "dielectric constant κ": {"bar": "missed, with an error in a change of 37% (45% among films), against a bar of 15% and 90% for predicting no change", "least_change_taken_as_resolved": "57%"}, "Tauc gap": {"bar": "missed, with an error in a change of 23%, against a bar of 9% and 39% for predicting no change", "least_change_taken_as_resolved": "26%"}, "mean bond length": {"bar": "missed, with an error in a change of 2.7% among films, against a bar of 2% and 22% for predicting no change", "least_change_taken_as_resolved": "4%"}, "mean coordination number": {"bar": "missed, with an error in a change of 13% (15% among films), against a bar of 10% and 69% for predicting no change", "least_change_taken_as_resolved": "17%"}}}, "density_g_per_cm3": {"mean": 5.374, "standard_error": 0.042, "cells": 6}, "youngs_modulus_gpa": {"mean": 139.484, "standard_error": 6.745, "cells": 5}, "refractive_index": {"mean": 1.95, "standard_error": 0.004, "cells": 4}, "static_dielectric_constant": {"mean": 14.86, "standard_error": 0.37, "cells": 4}, "tauc_gap_ev": {"mean": 5.789, "standard_error": 0.04, "cells": 4}, "mean_coordination": {"mean": 5.561, "standard_error": 0.031, "cells": 6}, "mean_bond_length_angstrom": {"mean": 2.015, "standard_error": 0.003, "cells": 6}, "formation_energy_ev_per_atom": {"mean": -3.579, "standard_error": 0.004, "cells": 6}, "reuss_lower_bound_on_youngs_modulus_gpa": 128.57, "neighbours": {"Al": {"O": {"number": 4.663, "median_distance_angstrom": 1.816}}, "Hf": {"O": {"number": 6.21, "median_distance_angstrom": 2.092}}, "O": {"Al": {"number": 1.029, "median_distance_angstrom": 1.816}, "Hf": {"number": 1.024, "median_distance_angstrom": 2.092}, "Sc": {"number": 1.348, "median_distance_angstrom": 2.11}}, "Sc": {"O": {"number": 5.965, "median_distance_angstrom": 2.11}}}, "spectrum": {"note": "Near and below the gap it includes the defect states that so fast a quench leaves.", "photon_energy_ev": [4.8, 5.3, 5.8, 6.3, 6.8, 7.3, 7.8, 8.3, 8.8], "epsilon_2": [0.0, 0.0, 0.031, 0.406, 1.46, 2.897, 3.875, 4.508, 4.786]}, "notes_on_the_results": {"remarks": ["Cell 2 gave no elastic constants. They came out unstable, which this method's noise can cause.", "HSE06's highest filled and lowest empty levels at Γ, which may be a defect's, lie 5.57, 5.78, 5.60, 5.40 eV apart in the cells. It puts the six levels on each side of the gap 1.25 eV further apart, on average, than r²SCAN does.", "Tauc's line is fitted to the cells' mean r²SCAN spectrum of independent electrons, raised by that much, where α is 30,000 to 200,000 cm⁻¹. α first reaches 10,000 cm⁻¹ at 5.95 eV and 100,000 cm⁻¹ at 6.50 eV.", "The cells' own indices are 1.942, 1.947, 1.961, 1.949, and those cells' mean density is 5.364 g/cm³."]}, "run_times": ["melt and quench on the learned potential PET-MAD-S 1.6 (with VASP's single points, to correct its pressure), 5 runs (100 to 103 atoms): 6,026 to 8,691 s each on 4 vCPUs (AMD EPYC).", "r²SCAN+rVV10 relaxation in VASP, 6 runs (100 to 103 atoms): 343 to 873 s each on 16 vCPUs (AMD EPYC, Intel Xeon).", "r²SCAN response to a field in VASP, 4 runs (100 to 103 atoms): 1,775 to 2,508 s each on 16 vCPUs (AMD EPYC).", "r²SCAN+rVV10 force constants in VASP, 4 runs (100 to 103 atoms): 590 to 774 s each on 16 vCPUs (AMD EPYC, Intel Xeon).", "r²SCAN+rVV10 elastic constants in VASP, 5 runs (100 to 103 atoms): 808 to 1,529 s each on 16 vCPUs (AMD EPYC, Intel Xeon).", "HSE06 levels in VASP, 4 runs (100 to 103 atoms): 258 to 341 s each on 16 vCPUs (AMD EPYC).", "r²SCAN optical spectrum in VASP, 4 runs (100 to 103 atoms): 468 to 917 s each on 16 vCPUs (AMD EPYC, Intel Xeon).", "r²SCAN+rVV10 elastic constants in VASP, with no result: 798 s on 16 vCPUs (Intel Xeon).", "melt and quench on the learned potential PET-MAD-S 1.6 (103 atoms): 8,009 s on 4 vCPUs (AMD EPYC)."]}